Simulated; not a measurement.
{"material": "amorphous SiO₂/largely crystalline HfO₂ with an oxide layer of 75% Mg and 25% Zr", "family": "dipole layers between amorphous silica and largely crystalline hafnia", "design": {"dopant": "Zr", "codopant": "Mg", "share": 75}, "added_cations_1e14_per_cm2": {"Mg": 5.44, "Zr": 1.81}, "method": "Learned potentials made this structure. NEP89 quenched the two films, and PET-MAD relaxed them, and then, with every mass set to 25 u, melted the middle of the stack at 5000 K, held it at 3200 K for 4.5 ps, cooled it to 1400 K in 9 ps and then to 100 K, and relaxed it. r²SCAN at 500 eV (PAW, Γ point, dipole correction) then relaxed it for up to 12 steps, towards 0.12 eV/Å. Atoms tagged 0 stayed where the potentials put them, and those tagged 2 moved as one body. The undoped stacks' and crystalline oxides' values were calculated beforehand in the DFT code, with the same PAW files. A threshold shift is the vacuum step of a blank, which is the same stack with a layer of HfO₂, less this stack's.", "check_against_measurements": "This method missed its check: for six elements, differences between mean shifts were 0.32 V off, where 0.25 was allowed and predicting no change gives 0.44. That supports a large change's direction, and not its size. The other quantities are unchecked. No measured shift was compared for Zr.", "limits": "There is no silicon channel, gate metal or fixed charge, and the layer was put at the interface by hand. The potentials have no explicit long-range electrostatics. PET-MAD's energies favour large dipoles more than r²SCAN's do, so it probably exaggerates differences between layers. The slab's free faces can set its gap. The melt's height is fixed by an assumed volume for each oxide, which the added thickness mostly repeats.", "note": "This is one small glass. Its step scatters from glass to glass by 0.6 to 1.2 V, depending on the layer, so only the mean of many is a prediction. A state's shares are as the DFT code divides it among the atoms, and another division would give other shares.", "zero_of_the_shifts": "The blank only adds HfO₂ to HfO₂, which should shift nothing, yet its vacuum step lies 0.26 ± 0.05 V from that of the stack with no layer, for an unknown cause. So the zero of these shifts is unsure by about that much, and those from the blank were mostly more negative than the measured ones. This layer's mean shift is negative from the blank and positive from the stack with no layer, so the calculation doesn't show which way it moves a threshold.", "threshold_shift_of_all_cells_V": {"mean": -0.155, "standard_error": 0.074, "cells": 128, "mean_from_the_stack_with_no_layer": 0.11}, "r2SCAN": {"vacuum_step_hafnia_less_silica_eV": -1.352, "slab_gap_eV": 3.777, "highest_filled_state_shares": {"O": 0.95, "Si": 0.04, "Hf": 0.0, "Zr": 0.0, "Mg": 0.01}, "lowest_empty_state_shares": {"O": 0.41, "Si": 0.0, "Hf": 0.58, "Zr": 0.01, "Mg": 0.0}, "threshold_shift_V": -0.27, "largest_force_left_eV_per_angstrom": 0.1, "dopants": {"Mg": {"effective_coordination_number": 4.38, "oxygen_bond_angstrom": 2.032, "share_of_its_oxygens_on_Si": 0.56, "share_of_its_oxygens_on_Hf": 0.6}, "Zr": {"effective_coordination_number": 4.66, "oxygen_bond_angstrom": 2.02, "share_of_its_oxygens_on_Si": 0.4, "share_of_its_oxygens_on_Hf": 0.7}}, "Si_O_Si_bridges": 39, "oxygens_on_one_Si": 19, "O_O_bonds": 0}, "structure_from_the_learned_potentials": {"cell_angstrom": [10.5, 10.5, 28.0], "elements": "O Si O Si O O O Si Si Si Si O O O O O O O Si O O O O O O O O Si Si O O O Si Si Si Si O O O O O Si O Si Si O O Si O O O Si Si Si O O Si O O O O O O O O O O Si Si O O Si O O O O Hf O Hf O Hf O O O O O O O Hf O O O O Hf O Hf Hf Hf Hf Hf O O O O O O O O Hf Hf O O O O O O O O Hf Hf O O Hf O Hf O O Hf O Hf O Hf O O Hf O Hf O Hf Hf O Hf O O O Zr O Mg Mg O O Mg O O O Mg Zr O O Mg Mg O", "tags": "111000110111011110001100110111010010110011110001111000000001000001000001122112111111121221121221221122221211112111222112122222222112112122121122111111111111111111", "positions_angstrom": [[5.658, 6.423, 11.779], [1.344, 2.982, 17.812], [6.775, 2.385, 10.216], [8.991, 2.382, 6.369], [5.299, 9.043, 7.268], [9.316, 6.219, 5.283], [9.904, 5.901, 16.269], [9.61, 1.752, 11.113], [4.609, 7.704, 7.851], [2.016, 0.98, 12.186], [6.902, 2.515, 11.87], [1.614, 9.777, 9.676], [9.418, 9.768, 7.63], [0.379, 0.996, 11.746], [6.954, 5.609, 9.71], [10.113, 3.136, 10.488], [4.28, 5.122, 9.697], [3.86, 3.095, 8.156], [1.38, 1.75, 6.728], [6.755, 5.609, 5.275], [0.362, 7.076, 13.912], [4.942, 7.562, 9.444], [10.026, 8.776, 5.282], [5.055, 3.831, 6.016], [6.698, 3.964, 12.465], [8.815, 0.884, 9.906], [8.08, 2.36, 7.723], [0.358, 4.579, 10.398], [0.219, 5.555, 13.43], [9.217, 9.505, 12.072], [10.437, 7.407, 7.48], [8.434, 1.985, 12.212], [5.292, 5.45, 5.949], [2.692, 6.386, 6.3], [2.464, 0.545, 9.364], [8.342, 5.941, 8.909], [0.633, 5.194, 11.891], [9.711, 5.514, 9.682], [0.071, 2.704, 6.641], [8.96, 0.892, 5.664], [1.779, 4.371, 9.638], [5.992, 10.318, 12.751], [2.391, 1.864, 13.423], [8.536, 9.129, 13.422], [9.948, 10.167, 6.132], [8.339, 5.241, 7.468], [8.464, 3.611, 5.45], [7.547, 1.543, 9.032], [7.349, 10.267, 13.765], [6.568, 5.851, 15.088], [0.07, 6.136, 19.054], [4.161, 2.634, 6.634], [5.199, 0.071, 7.783], [8.218, 5.172, 5.849], [0.951, 0.298, 6.13], [2.693, 2.35, 5.962], [10.4, 7.28, 5.85], [2.547, 5.174, 7.393], [3.906, 0.121, 8.761], [9.887, 8.594, 9.991], [8.208, 7.57, 8.749], [5.4, 6.366, 7.316], [3.919, 6.022, 5.266], [6.625, 0.3, 8.49], [1.715, 1.569, 8.291], [2.775, 1.346, 10.794], [4.995, 1.237, 6.657], [9.597, 8.398, 8.48], [3.162, 4.442, 8.721], [3.12, 7.67, 7.194], [1.366, 6.71, 5.448], [5.458, 6.17, 10.185], [2.755, 2.81, 18.837], [1.817, 9.727, 22.73], [1.818, 6.229, 22.734], [9.847, 0.554, 16.883], [3.842, 4.654, 18.551], [1.815, 2.727, 22.731], [4.024, 8.034, 18.611], [0.456, 8.109, 16.961], [1.202, 10.06, 17.17], [5.238, 6.28, 19.075], [2.149, 4.366, 17.169], [2.168, 9.983, 15.443], [2.826, 6.56, 18.016], [4.222, 4.479, 20.721], [2.066, 9.819, 12.536], [9.472, 4.485, 20.72], [2.968, 7.978, 22.306], [0.196, 9.774, 19.045], [8.156, 9.66, 18.844], [9.475, 7.977, 20.721], [9.104, 5.07, 13.617], [2.964, 0.978, 22.303], [6.743, 0.98, 20.917], [1.483, 6.203, 16.275], [0.382, 9.727, 21.201], [5.633, 6.229, 21.205], [2.977, 8.932, 14.131], [9.46, 7.79, 18.525], [9.468, 0.984, 20.718], [1.497, 4.479, 20.916], [9.508, 9.731, 22.669], [9.506, 2.732, 22.67], [8.008, 7.632, 13.598], [9.51, 6.229, 22.676], [2.919, 9.811, 18.241], [7.832, 4.454, 17.011], [8.826, 0.91, 15.174], [9.187, 4.503, 18.59], [6.747, 4.48, 20.915], [4.936, 1.556, 16.819], [0.264, 2.607, 19.103], [5.343, 7.917, 17.071], [4.218, 0.979, 20.72], [7.069, 6.229, 22.734], [4.259, 9.73, 22.678], [5.363, 9.824, 19.003], [4.041, 1.211, 18.529], [8.214, 0.98, 22.302], [5.196, 4.572, 17.158], [4.259, 6.226, 22.674], [8.218, 7.978, 22.305], [1.502, 7.978, 20.915], [2.964, 4.477, 22.305], [7.066, 2.731, 22.732], [6.749, 7.978, 20.916], [5.629, 2.73, 21.204], [7.068, 9.728, 22.731], [9.148, 0.945, 18.738], [2.778, 7.221, 15.137], [5.63, 9.728, 21.206], [8.107, 2.604, 18.682], [8.026, 6.24, 18.73], [0.379, 2.729, 21.202], [8.046, 7.911, 16.865], [8.216, 4.48, 22.304], [1.493, 0.978, 20.914], [9.163, 4.042, 15.442], [0.381, 6.23, 21.205], [5.306, 2.739, 19.127], [6.565, 6.11, 17.153], [4.224, 7.984, 20.724], [4.256, 2.728, 22.673], [7.564, 2.577, 15.254], [7.007, 5.828, 13.218], [10.098, 2.341, 14.726], [6.464, 2.95, 17.484], [0.557, 9.386, 11.219], [1.729, 1.689, 16.86], [6.384, 9.617, 11.408], [8.066, 9.314, 10.51], [10.348, 3.571, 17.076], [1.024, 4.667, 14.595], [5.872, 1.489, 12.708], [9.482, 7.606, 15.361], [6.737, 9.394, 17.472], [4.791, 9.828, 13.747], [7.174, 0.347, 16.302], [1.524, 2.631, 14.909], [5.857, 1.442, 15.108], [9.501, 9.504, 14.683]]}, "structure_after_r2SCAN": {"cell_angstrom": [10.5, 10.5, 28.0], "elements": "O Si O Si O O O Si Si Si Si O O O O O O O Si O O O O O O O O Si Si O O O Si Si Si Si O O O O O Si O Si Si O O Si O O O Si Si Si O O Si O O O O O O O O O O Si Si O O Si O O O O Hf O Hf O Hf O O O O O O O Hf O O O O Hf O Hf Hf Hf Hf Hf O O O O O O O O Hf Hf O O O O O O O O Hf Hf O O Hf O Hf O O Hf O Hf O Hf O O Hf O Hf O Hf Hf O Hf O O O Zr O Mg Mg O O Mg O O O Mg Zr O O Mg Mg O", "tags": "111000110111011110001100110111010010110011110001111000000001000001000001122112111111121221121221221122221211112111222112122222222112112122121122111111111111111111", "positions_angstrom": [[5.553, 6.472, 11.745], [1.262, 3.029, 17.612], [6.746, 2.404, 10.164], [8.991, 2.382, 6.369], [5.299, 9.043, 7.268], [9.316, 6.219, 5.283], [9.796, 5.947, 16.113], [9.581, 1.774, 11.096], [4.609, 7.704, 7.851], [2.003, 0.994, 12.144], [6.853, 2.534, 11.812], [1.591, 9.776, 9.634], [9.418, 9.768, 7.63], [0.37, 1.052, 11.717], [6.959, 5.636, 9.742], [10.062, 3.179, 10.496], [4.277, 5.124, 9.684], [3.86, 3.095, 8.156], [1.38, 1.75, 6.728], [6.755, 5.609, 5.275], [0.329, 7.158, 13.782], [4.919, 7.572, 9.436], [10.026, 8.776, 5.282], [5.055, 3.831, 6.016], [6.637, 3.99, 12.375], [8.816, 0.917, 9.87], [8.08, 2.36, 7.723], [0.357, 4.586, 10.353], [0.186, 5.635, 13.303], [9.154, 9.669, 11.961], [10.437, 7.407, 7.48], [8.375, 1.988, 12.178], [5.292, 5.45, 5.949], [2.692, 6.386, 6.3], [2.458, 0.539, 9.347], [8.342, 5.941, 8.909], [0.673, 5.263, 11.8], [9.72, 5.53, 9.647], [0.071, 2.704, 6.641], [8.96, 0.892, 5.664], [1.772, 4.338, 9.612], [5.919, 10.324, 12.613], [2.401, 1.876, 13.374], [8.48, 9.191, 13.282], [9.948, 10.167, 6.132], [8.339, 5.241, 7.468], [8.464, 3.611, 5.45], [7.539, 1.55, 9.014], [7.25, 10.267, 13.65], [6.518, 5.943, 14.916], [-0.009, 6.216, 18.824], [4.161, 2.634, 6.634], [5.199, 0.071, 7.783], [8.218, 5.172, 5.849], [0.951, 0.298, 6.13], [2.693, 2.35, 5.962], [10.4, 7.28, 5.85], [2.547, 5.174, 7.393], [3.906, 0.121, 8.761], [9.882, 8.551, 9.996], [8.208, 7.57, 8.749], [5.4, 6.366, 7.316], [3.919, 6.022, 5.266], [6.625, 0.3, 8.49], [1.715, 1.569, 8.291], [2.775, 1.348, 10.763], [4.995, 1.237, 6.657], [9.597, 8.398, 8.48], [3.162, 4.442, 8.721], [3.12, 7.67, 7.194], [1.366, 6.71, 5.448], [5.436, 6.182, 10.159], [2.668, 2.858, 18.636], [1.726, 9.796, 22.493], [1.727, 6.299, 22.497], [9.784, 0.645, 16.668], [3.763, 4.698, 18.329], [1.724, 2.796, 22.493], [3.933, 8.111, 18.382], [0.366, 8.167, 16.753], [1.114, 10.125, 16.962], [5.159, 6.347, 18.837], [2.051, 4.424, 17.002], [2.179, 9.923, 15.312], [2.741, 6.631, 17.817], [4.131, 4.549, 20.484], [2.019, 9.835, 12.459], [9.381, 4.554, 20.482], [2.877, 8.047, 22.069], [0.098, 9.838, 18.815], [8.053, 9.723, 18.63], [9.384, 8.046, 20.484], [9.075, 5.144, 13.44], [2.874, 1.047, 22.066], [6.652, 1.049, 20.68], [1.4, 6.267, 16.125], [0.291, 9.797, 20.964], [5.542, 6.298, 20.968], [2.944, 8.869, 13.985], [9.368, 7.876, 18.304], [9.378, 1.053, 20.481], [1.406, 4.549, 20.679], [9.417, 9.801, 22.432], [9.415, 2.801, 22.433], [7.998, 7.678, 13.39], [9.419, 6.298, 22.439], [2.816, 9.878, 18.059], [7.734, 4.523, 16.812], [8.757, 0.993, 14.963], [9.115, 4.6, 18.355], [6.656, 4.55, 20.678], [4.829, 1.608, 16.586], [0.181, 2.659, 18.879], [5.248, 7.997, 16.845], [4.127, 1.048, 20.483], [6.978, 6.298, 22.496], [4.168, 9.799, 22.441], [5.277, 9.896, 18.767], [3.946, 1.265, 18.296], [8.123, 1.049, 22.065], [5.101, 4.632, 16.925], [4.168, 6.296, 22.437], [8.127, 8.047, 22.067], [1.411, 8.048, 20.677], [2.874, 4.546, 22.067], [6.975, 2.8, 22.494], [6.658, 8.047, 20.679], [5.538, 2.8, 20.967], [6.977, 9.797, 22.494], [9.034, 1.016, 18.507], [2.747, 7.162, 14.968], [5.539, 9.797, 20.968], [8.024, 2.681, 18.468], [7.94, 6.319, 18.527], [0.288, 2.799, 20.964], [7.957, 7.984, 16.657], [8.125, 4.549, 22.067], [1.402, 1.048, 20.677], [9.082, 4.1, 15.251], [0.29, 6.299, 20.968], [5.212, 2.808, 18.883], [6.47, 6.179, 16.975], [4.133, 8.054, 20.486], [4.165, 2.798, 22.436], [7.487, 2.661, 15.043], [6.97, 5.879, 13.073], [10.032, 2.414, 14.516], [6.387, 3.008, 17.252], [0.523, 9.418, 11.182], [1.668, 1.737, 16.66], [6.335, 9.67, 11.258], [8.029, 9.35, 10.406], [10.271, 3.606, 16.856], [0.958, 4.736, 14.464], [5.803, 1.506, 12.625], [9.406, 7.657, 15.195], [6.65, 9.472, 17.242], [4.725, 9.789, 13.574], [7.129, 0.486, 16.161], [1.456, 2.732, 14.759], [5.773, 1.536, 14.89], [9.433, 9.566, 14.544]]}, "run_times": ["melt and quench of 2 cells with the learned potential PET-MAD, 64 runs (162 atoms): 2,016 to 4,498 s each on 4 vCPUs (AMD EPYC, Intel Xeon).", "r²SCAN relaxation, 128 runs (162 atoms): 100 to 1,011 s each on 16 vCPUs (AMD EPYC, Intel Xeon).", "HSE06 single point, 4 runs (162 atoms): 415 to 846 s each on 16 vCPUs (AMD EPYC, Intel Xeon)."]}